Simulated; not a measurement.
{"material": "amorphous SiO₂/largely crystalline HfO₂ with an oxide layer of 75% Ta and 25% Dy", "family": "dipole layers between amorphous silica and largely crystalline hafnia", "design": {"dopant": "Dy", "codopant": "Ta", "share": 75}, "added_cations_1e14_per_cm2": {"Dy": 1.81, "Ta": 5.44}, "method": "Learned potentials made this structure. NEP89 quenched the two films, and PET-MAD relaxed them, and then, with every mass set to 25 u, melted the middle of the stack at 5000 K, held it at 3200 K for 4.5 ps, cooled it to 1400 K in 9 ps and then to 100 K, and relaxed it. r²SCAN in our DFT code at 500 eV (PAW, Γ point, dipole correction) then relaxed it for up to 12 steps, towards 0.12 eV/Å. Atoms tagged 0 stayed where the potentials put them, and those tagged 2 moved as one body. The undoped stacks' and crystalline oxides' values were calculated beforehand in our DFT code, with the same PAW files. A threshold shift is the vacuum step of a blank, which is the same stack with a layer of HfO₂, less this stack's. The learned potential is poor for open 4f shells, so it melted Y in place of Dy, and only the DFT relaxation tells the two apart. There Dy is trivalent, with its 4f electrons held in the core, so their levels are left out of the gap.", "check_against_measurements": "This method missed its check: for six elements, differences between mean shifts were 0.32 V off, where 0.25 was allowed and predicting no change gives 0.44. That supports a large change's direction, and not its size. The other quantities are unchecked. Measured with Dy alone, in other stacks: about −0.25 V from a 1 nm cap, of which an unknown share reached the interface (Van Elshocht et al., Journal of Vacuum Science and Technology B 27, 209, 2009).", "limits": "There is no silicon channel, gate metal or fixed charge, and the layer was put at the interface by hand. The potentials have no explicit long-range electrostatics. PET-MAD's energies favour large dipoles more than r²SCAN's do, so it probably exaggerates differences between layers. The slab's free faces can set its gap. The melt's height is fixed by an assumed volume for each oxide, which the added thickness mostly repeats.", "note": "This is one small glass. Its step scatters from glass to glass by 0.6 to 1.2 V, depending on the layer, so only the mean of many is a prediction. A state's shares are as our DFT code divides it among the atoms, and another division would give other shares.", "caution": "Some of these results are doubtful; see the notes after them.", "zero_of_the_shifts": "The blank only adds HfO₂ to HfO₂, which should shift nothing, yet its vacuum step lies 0.26 ± 0.05 V from that of the stack with no layer, for an unknown cause. So the zero of these shifts is unsure by about that much, and those from the blank were mostly more negative than the measured ones. This layer's mean shift is negative from the blank and positive from the stack with no layer, so the calculation doesn't show which way it moves a threshold.", "threshold_shift_of_all_cells_V": {"mean": -0.129, "standard_error": 0.079, "cells": 127, "mean_from_the_stack_with_no_layer": 0.136}, "r2SCAN": {"vacuum_step_hafnia_less_silica_eV": 1.141, "slab_gap_eV": 2.806, "highest_filled_state_shares": {"O": 0.96, "Si": 0.0, "Hf": 0.04, "Ta": 0.0, "Dy": 0.0}, "lowest_empty_state_shares": {"O": 0.35, "Si": 0.01, "Hf": 0.06, "Ta": 0.59, "Dy": 0.0}, "threshold_shift_V": -2.666, "largest_force_left_eV_per_angstrom": 0.108, "dopants": {"Dy": {"effective_coordination_number": 5.32, "oxygen_bond_angstrom": 2.226, "share_of_its_oxygens_on_Si": 0.27, "share_of_its_oxygens_on_Hf": 0.73}, "Ta": {"effective_coordination_number": 4.69, "oxygen_bond_angstrom": 1.92, "share_of_its_oxygens_on_Si": 0.2, "share_of_its_oxygens_on_Hf": 0.68}}, "Si_O_Si_bridges": 43, "oxygens_on_one_Si": 9, "O_O_bonds": 0}, "structure_from_the_learned_potentials": {"cell_angstrom": [10.5, 10.5, 30.0], "elements": "O Si Si O O O Si O O O O Si O Si Si O Si Si O O O Si Si O O O O O O O O O Si O O O Si Si O O O Si O O O O Si O Si O Si O O O O Si O O Si Si O O Si Si O O Si O Si O O O Hf O O Hf O O Hf O O O Hf Hf Hf O O Hf O O Hf O O Hf O O O Hf O O O O O O Hf Hf O O O O O O O O O O O Hf Hf O O O O O O Hf Hf O O Hf O O Hf Hf Hf O O O O Hf O Hf Hf Hf Ta Ta O Ta O Ta O O O Dy O O O O O O O Dy O O O O Ta O O Ta", "tags": "11011110011110101111101110110111100101000000001100000110011111001001000012212211222112212211122211111112211121121222122111212212221122222111122111111111111111111111111111", "positions_angstrom": [[1.215, 2.605, 10.169], [1.711, 8.103, 9.662], [0.545, 3.571, 9.059], [0.703, 3.781, 12.778], [0.419, 4.788, 10.297], [8.27, 8.71, 11.78], [5.511, 0.941, 12.165], [4.433, 6.752, 5.472], [5.133, 9.379, 5.968], [9.867, 10.489, 10.878], [4.858, 5.495, 9.694], [9.713, 4.454, 12.934], [0.326, 8.825, 12.675], [8.955, 9.348, 7.108], [6.626, 8.671, 11.894], [5.259, 4.156, 5.528], [3.0, 6.816, 14.519], [10.079, 6.219, 10.701], [4.197, 7.394, 15.521], [4.931, 0.654, 10.644], [8.844, 3.517, 11.97], [8.358, 6.497, 8.362], [1.935, 8.94, 12.519], [4.526, 1.648, 13.184], [3.034, 4.032, 11.546], [4.256, 7.725, 7.909], [8.707, 6.306, 9.908], [3.696, 5.362, 14.28], [6.817, 6.023, 8.286], [6.161, 10.037, 12.662], [9.803, 5.973, 12.247], [6.42, 7.374, 12.803], [5.783, 10.185, 9.659], [9.848, 2.943, 8.084], [9.446, 10.3, 8.322], [2.698, 7.65, 13.147], [4.066, 5.213, 5.906], [1.533, 3.706, 11.392], [5.896, 3.523, 7.938], [5.955, 1.586, 6.012], [10.474, 4.151, 5.795], [6.244, 3.152, 6.392], [1.408, 8.662, 8.145], [2.59, 8.597, 5.904], [10.284, 9.016, 6.183], [8.441, 7.936, 7.682], [7.732, 2.901, 11.006], [8.576, 2.014, 9.946], [6.064, 0.06, 6.626], [7.864, 3.404, 6.206], [1.165, 8.214, 6.612], [2.559, 4.74, 5.458], [1.379, 4.453, 7.961], [7.375, 10.367, 9.768], [2.356, 10.22, 13.467], [1.242, 4.994, 6.41], [0.971, 6.608, 6.441], [2.582, 6.736, 9.552], [9.511, 9.642, 12.218], [8.86, 0.437, 9.695], [5.779, 8.695, 10.442], [6.975, 4.075, 10.201], [9.262, 3.897, 6.87], [3.867, 6.323, 8.699], [2.273, 9.038, 10.89], [5.434, 0.229, 8.126], [4.122, 8.143, 6.311], [0.321, 7.542, 10.263], [6.134, 4.733, 8.999], [9.126, 5.378, 7.512], [7.634, 10.082, 6.469], [3.843, 5.244, 7.505], [0.059, 10.05, 17.796], [5.448, 7.664, 22.725], [5.447, 10.387, 22.532], [8.693, 7.873, 20.323], [8.947, 7.663, 22.724], [7.199, 5.177, 24.486], [2.321, 2.898, 17.579], [3.443, 9.039, 20.731], [8.95, 10.387, 22.532], [0.197, 2.736, 24.536], [8.948, 3.884, 24.113], [8.241, 7.792, 16.61], [5.249, 2.203, 19.421], [3.697, 5.178, 24.487], [8.946, 2.413, 22.724], [3.879, 5.257, 19.188], [3.697, 7.986, 24.539], [7.197, 2.736, 24.542], [1.735, 7.393, 17.288], [8.251, 7.02, 18.534], [5.665, 4.054, 19.854], [8.949, 9.133, 24.115], [0.198, 7.986, 24.538], [0.198, 10.428, 24.489], [7.005, 8.834, 20.674], [8.87, 1.192, 20.069], [6.68, 2.08, 11.901], [4.249, 2.038, 17.614], [5.327, 3.499, 15.417], [3.174, 3.376, 19.402], [6.833, 1.174, 20.545], [0.196, 5.178, 24.487], [1.948, 3.883, 24.113], [4.915, 5.437, 16.122], [0.171, 1.292, 20.872], [6.349, 8.548, 16.789], [7.197, 10.426, 24.489], [4.087, 1.144, 20.736], [9.313, 9.73, 19.462], [8.949, 5.137, 22.529], [5.604, 5.69, 18.038], [1.948, 10.386, 22.532], [5.448, 5.138, 22.531], [5.448, 2.413, 22.726], [9.161, 2.379, 15.735], [5.448, 3.884, 24.114], [7.197, 6.549, 23.013], [10.345, 8.055, 17.16], [9.435, 1.311, 18.143], [7.5, 6.249, 20.809], [1.948, 2.412, 22.724], [8.539, 3.305, 19.42], [3.698, 2.737, 24.54], [3.697, 1.297, 23.015], [7.312, 5.137, 19.172], [7.198, 7.985, 24.541], [1.947, 5.137, 22.53], [1.948, 9.133, 24.114], [8.195, 4.73, 17.319], [0.107, 7.217, 20.903], [0.197, 6.548, 23.012], [5.448, 9.134, 24.115], [0.196, 1.298, 23.014], [1.947, 7.664, 22.722], [3.698, 10.427, 24.49], [1.41, 8.987, 19.026], [0.473, 3.746, 17.582], [2.033, 7.556, 20.417], [3.649, 6.373, 20.83], [7.197, 1.298, 23.015], [3.697, 6.549, 23.013], [5.313, 9.739, 20.601], [5.579, 1.806, 16.199], [8.82, 0.632, 15.218], [9.131, 0.186, 13.411], [4.608, 9.027, 17.096], [8.642, 7.611, 14.68], [9.216, 3.213, 17.534], [1.684, 6.682, 15.434], [6.961, 0.928, 15.141], [2.464, 9.262, 16.502], [4.652, 3.819, 13.046], [8.683, 9.83, 16.574], [9.001, 4.85, 14.283], [5.012, 10.142, 18.584], [6.688, 2.098, 17.658], [6.776, 6.189, 15.633], [6.523, 4.802, 13.148], [3.747, 7.676, 18.092], [2.103, 0.368, 20.217], [0.428, 0.208, 15.676], [1.584, 1.037, 18.145], [4.385, 0.154, 15.832], [1.877, 6.183, 18.905], [7.522, 6.179, 13.939], [2.463, 2.098, 15.62], [3.306, 4.768, 17.15], [2.32, 0.288, 15.295]]}, "structure_after_r2SCAN": {"cell_angstrom": [10.5, 10.5, 30.0], "elements": "O Si Si O O O Si O O O O Si O Si Si O Si Si O O O Si Si O O O O O O O O O Si O O O Si Si O O O Si O O O O Si O Si O Si O O O O Si O O Si Si O O Si Si O O Si O Si O O O Hf O O Hf O O Hf O O O Hf Hf Hf O O Hf O O Hf O O Hf O O O Hf O O O O O O Hf Hf O O O O O O O O O O O Hf Hf O O O O O O Hf Hf O O Hf O O Hf Hf Hf O O O O Hf O Hf Hf Hf Ta Ta O Ta O Ta O O O Dy O O O O O O O Dy O O O O Ta O O Ta", "tags": "11011110011110101111101110110111100101000000001100000110011111001001000012212211222112212211122211111112211121121222122111212212221122222111122111111111111111111111111111", "positions_angstrom": [[1.154, 2.584, 10.18], [1.671, 8.096, 9.657], [0.545, 3.571, 9.059], [0.59, 3.736, 12.802], [0.374, 4.767, 10.287], [8.074, 8.614, 11.718], [5.418, 0.911, 12.139], [4.433, 6.752, 5.472], [5.133, 9.379, 5.968], [9.745, 10.419, 10.885], [4.855, 5.493, 9.684], [9.61, 4.462, 12.945], [0.094, 8.736, 12.632], [8.955, 9.348, 7.108], [6.433, 8.592, 11.849], [5.259, 4.156, 5.528], [2.692, 6.797, 14.418], [10.039, 6.194, 10.701], [3.854, 7.382, 15.435], [4.888, 0.67, 10.592], [8.778, 3.522, 11.948], [8.358, 6.497, 8.362], [1.693, 8.955, 12.478], [4.387, 1.629, 13.097], [2.912, 4.073, 11.517], [4.256, 7.725, 7.909], [8.665, 6.263, 9.912], [3.4, 5.355, 14.175], [6.817, 6.023, 8.286], [5.968, 9.955, 12.615], [9.822, 5.958, 12.248], [6.167, 7.273, 12.698], [5.737, 10.173, 9.646], [9.848, 2.943, 8.084], [9.446, 10.3, 8.322], [2.478, 7.664, 13.053], [4.066, 5.213, 5.906], [1.425, 3.681, 11.421], [5.896, 3.523, 7.938], [5.955, 1.586, 6.012], [10.474, 4.151, 5.795], [6.244, 3.152, 6.392], [1.408, 8.662, 8.145], [2.59, 8.597, 5.904], [10.284, 9.016, 6.183], [8.441, 7.936, 7.682], [7.667, 2.86, 11.016], [8.51, 1.985, 9.929], [6.064, 0.06, 6.626], [7.864, 3.404, 6.206], [1.165, 8.214, 6.612], [2.559, 4.74, 5.458], [1.379, 4.453, 7.961], [7.334, 10.298, 9.72], [2.018, 10.262, 13.404], [1.242, 4.994, 6.41], [0.971, 6.608, 6.441], [2.591, 6.76, 9.557], [9.285, 9.567, 12.194], [8.8, 0.414, 9.685], [5.648, 8.675, 10.366], [6.939, 4.038, 10.193], [9.262, 3.897, 6.87], [3.867, 6.323, 8.699], [2.106, 9.09, 10.872], [5.434, 0.229, 8.126], [4.122, 8.143, 6.311], [0.274, 7.483, 10.174], [6.134, 4.733, 8.999], [9.126, 5.378, 7.512], [7.634, 10.082, 6.469], [3.843, 5.244, 7.505], [-0.48, 9.994, 17.695], [4.78, 7.574, 22.584], [4.779, 10.297, 22.39], [8.073, 7.816, 20.21], [8.279, 7.573, 22.582], [6.531, 5.087, 24.345], [1.813, 2.86, 17.476], [2.791, 8.942, 20.622], [8.282, 10.296, 22.391], [-0.471, 2.646, 24.395], [8.279, 3.794, 23.972], [7.763, 7.763, 16.537], [4.658, 2.086, 19.322], [3.028, 5.088, 24.345], [8.278, 2.322, 22.582], [3.364, 5.199, 19.085], [3.029, 7.896, 24.397], [6.529, 2.646, 24.4], [1.241, 7.343, 17.139], [7.771, 6.912, 18.404], [5.132, 3.944, 19.668], [8.281, 9.043, 23.974], [-0.47, 7.895, 24.396], [-0.47, 10.338, 24.347], [6.371, 8.765, 20.508], [8.247, 1.1, 19.943], [6.665, 1.97, 11.896], [3.757, 2.045, 17.464], [4.954, 3.493, 15.355], [2.614, 3.326, 19.286], [6.213, 1.103, 20.435], [-0.472, 5.088, 24.345], [1.28, 3.793, 23.972], [4.508, 5.409, 16.096], [-0.463, 1.187, 20.729], [5.885, 8.529, 16.766], [6.529, 10.336, 24.347], [3.449, 1.056, 20.602], [8.709, 9.642, 19.3], [8.281, 5.047, 22.388], [5.127, 5.695, 17.98], [1.28, 10.296, 22.39], [4.78, 5.048, 22.389], [4.78, 2.322, 22.584], [8.734, 2.33, 15.629], [4.78, 3.794, 23.972], [6.529, 6.458, 22.871], [9.853, 8.005, 16.992], [8.922, 1.255, 18.038], [6.867, 6.196, 20.661], [1.28, 2.322, 22.582], [8.019, 3.223, 19.316], [3.03, 2.646, 24.398], [3.029, 1.207, 22.873], [6.8, 5.03, 19.081], [6.53, 7.895, 24.399], [1.279, 5.047, 22.389], [1.28, 9.043, 23.973], [7.642, 4.596, 17.199], [-0.536, 7.134, 20.755], [-0.471, 6.458, 22.871], [4.78, 9.044, 23.974], [-0.472, 1.207, 22.872], [1.279, 7.574, 22.58], [3.029, 10.337, 24.348], [0.839, 8.917, 18.895], [-0.019, 3.748, 17.47], [1.391, 7.456, 20.292], [3.022, 6.293, 20.699], [6.529, 1.208, 22.873], [3.029, 6.458, 22.871], [4.656, 9.621, 20.501], [5.121, 1.749, 16.096], [8.374, 0.59, 15.107], [8.809, 0.124, 13.322], [4.115, 8.971, 17.007], [8.249, 7.609, 14.594], [8.746, 3.148, 17.443], [1.335, 6.655, 15.264], [6.519, 0.894, 15.008], [2.018, 9.201, 16.397], [4.464, 3.803, 13.059], [8.185, 9.802, 16.458], [8.809, 4.878, 14.24], [4.397, 10.117, 18.493], [6.202, 1.914, 17.568], [6.397, 6.132, 15.537], [6.368, 4.697, 13.009], [3.247, 7.593, 17.967], [1.477, 0.279, 20.118], [-0.042, 0.146, 15.586], [1.086, 0.988, 17.994], [3.921, 0.114, 15.746], [1.337, 6.13, 18.736], [7.241, 6.107, 13.897], [1.99, 2.082, 15.498], [2.863, 4.722, 17.038], [1.853, 0.267, 15.246]]}, "notes_on_the_results": {"known_limit": "Where our DFT code holds a lanthanide's 4f shell in the core, it uses pslibrary's PAW files with an added f projector. That projector was set by agreement with VASP, so a repeat in VASP isn't wholly independent. "}, "run_times": ["melt and quench of 2 cells with the learned potential PET-MAD, 64 runs (170 atoms): 2,599 to 6,915 s each on 4 vCPUs (AMD EPYC, Intel Xeon).", "r²SCAN relaxation in our DFT code, 128 runs (170 atoms): 125 to 1,267 s each on 16 vCPUs (AMD EPYC, Intel Xeon).", "HSE06 single point in our DFT code, 4 runs (170 atoms): 543 to 1,200 s each on 16 vCPUs (AMD EPYC, Intel Xeon)."]}